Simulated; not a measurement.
{"defect": "N in place of Si", "passivant": "H", "place": "2.9 Å into the Si₀.₇₅Ge₀.₂₅ from interface 1, strained Si₀.₇₅Ge₀.₂₅(110) under SiO₂", "stack": "SiO₂ on strained Si₀.₇₅Ge₀.₂₅(110)", "series": ["H beside an impurity on one Si site of Si₀.₇₅Ge₀.₂₅ (at Si103) in a stack of SiO₂ on strained Si₀.₇₅Ge₀.₂₅(110), by the impurity"], "model": "The clean cell has 231 atoms and is 10.9 × 11.5 Å in the plane. It repeats 19 Å of Si₀.₇₅Ge₀.₂₅ and 12 Å of amorphous SiO₂, with no vacuum. In the plane the Si₀.₇₅Ge₀.₂₅ has r²SCAN's lattice constant of Si (a = 5.444 Å). The alloy has its share of Ge in each plane, at random, but its atoms that bond to the film's anions are all Si, and so are those that bear H. Its band edges are those of a 16-atom cell, which in r²SCAN lay within 0.06 eV (about 10% of the gap) of the mean of six random 64-atom ones. The film is one small, fully bonded network of about 2.3 g/cm³, which stands in for the glass. The channel's atoms with one, two and three bonds to O number 10, 1 and 0 at interface 1, and 10, 0 and 0 at interface 2. The cell has the bonds of a model of SiO₂ on Si(110). That is one of 48 networks that were annealed by switching bonds under a model of springs, with six H atoms on chosen sorts of site. The learned potential PET-MAD relaxed the lowest, and r²SCAN chose among eight for a low energy, a clean gap, a small field in the channel and a usual density. The cell was aged until 47 anneals and pushes with PET-MAD proposed nothing that r²SCAN put 0.01 eV lower. r²SCAN then relaxed its atoms and its period. A real interface has many local structures, and this is only one.", "method": "Plane-wave PAW DFT in our DFT code, with waves that fade out about a cutoff of 510 eV and end at 561, the one k-point (¼, ¼, ¼) and 0.01 eV of Gaussian smearing. The meta-GGA r²SCAN and the screened hybrid HSE06 each relaxed all the atoms, at a fixed lattice. The learned potential PET-MAD, which knows no charge, relaxed 50 starts of the bare defect and 86 with the passivant, and proposed their forms. Rough neutral single points, and then the relaxed states' orbitals, suggested which charges could be stable with the Fermi level between about -0.3 and 1.1 eV on HSE06's scale below. No charge past ±4 was tried, nor past ±2 in a cell that differs from the clean one only by an O atom or an added H. r²SCAN relaxed the likeliest forms, and any that were built by rule, with the charge +1, 0 or −1 when bare and +2, +1, 0, −1 or −2 with the passivant. In each charge that the bare defect or the passivated one held, it also relaxed any new form among the lowest two that another learned potential found from those forms and 32 or more distortions. For the bare and the passivated defect that search had two rounds, whose starts and forms are counted together, repeats included. The second had more and other distortions, and handed up to twice as many forms to r²SCAN. HSE06 relaxed the lowest of them, and further starts. Each charge's lowest state was then solved again with a free spin and a search for lower electronic states. A charge counts only if it stays at the defect, and its periodic images are removed by this study's own solution of Komsa and Pasquarello's model for layered dielectrics. The single points are only of the charges that HSE06 holds. So small a cell can't show a shallow level. A layer's band edges are calculated apart, in the same functional on a k-mesh, and lined up by the potential at its inner atoms. They are the bulk material's, and lack a thin layer's confinement, though a monolayer's are those of the lone sheet. A crystal's have r²SCAN's shift from spin–orbit coupling, which nothing else has, and a glass's lie in the tails of its bands. No energy has vibrations or temperature.", "known_errors": "Against 10 measured activation energies of H₂'s reaction with dangling bonds and of the H's loss, with zero-point terms, HSE06 was 0.35 eV off on average (16% of their size). That missed our marks, but beat predicting no change between like cases. The others' mean misses were: HISS 0.36 eV (17%), r²SCAN 0.39 eV (18%). At the Si and Ge of a channel, its barriers counted from H₂ in the gas were on average 0.33 eV too low (21%), and its energies to free an H atom 0.48 eV too high (18%). Some of the measured barriers count from H₂ dissolved in the oxide, which could move that first error by 0.1 eV (6%) either way. Those are all in Si, SiGe, SiC or SiO₂, and no other material's, passivant's or step's energy was checked. r²SCAN's anharmonic X–H stretches were on average 2.6% from 12 measured ones, some of them on free surfaces. That failed our check, as it did no better between like cases than predicting no change. Against 10 measured levels of dangling bonds at Si and SiC under SiO₂, HSE06 was 0.58 eV off on average (28% of the gap). That failed our check, as it did no better between like cases than predicting no change. On Si its +1/0 levels were on average 0.31 eV too low (28%), and its 0/−1 levels 0.13 eV too high (12%). On SiC those of a C adatom over a second-layer C, which may not be the measured centre, were 2.01 eV too high (62%). Against 46 measured levels of main-group defects in bulk crystals, placed in the middle of such stacks' channels, HSE06 gave a value for 43, and was 0.13 eV off on average (7% of the gap). That missed our marks, but beat predicting no change between like cases. Against 24 measured levels of transition metals placed likewise, HSE06 was 0.18 eV off on average (13% of the gap). That passed our check. Against 9 measured levels in insulators, which are less surely assigned, HSE06 gave a value for 7, and was 0.54 eV off on average (8% of the insulator's calculated gap), mostly too low. That missed our marks, but beat predicting no change between like cases. Against 36 measured valence offsets at insulators, HSE06 was 0.73 eV off on average (36% of their size), mostly too low. That missed our marks, but beat predicting no change between like cases. HSE06's isotropic hyperfine couplings were a median of 22% from 9 measured ones. That missed our marks, but beat predicting no change between like cases. A 4×4 k-mesh moved r²SCAN's formation energies of seven defects by up to 0.03 eV (about 1%) in a stack on Si that is 12 Å wide, and a Si vacancy's by 0.18 eV (about 5%) in one of 11 Å. The search for forms had one round unless the method says two, and it can miss a lower one, above all in a glass. After one round, a harder search put some charge over 0.1 eV lower in r²SCAN in 18 of 70 random defects, by 0.55 eV on average (19% of those formation energies) and up to 1.3. After two, a third round did so in 8 of 50 others, by 0.47 eV on average (23% of those formation energies) and up to 1.0. A state with fewer than two unpaired electrons had our DFT code's light search for lower electronic states, and its standard one lowered none of 180 such states. In 139 defects, VASP's r²SCAN levels on the same structures differed by 0.02 eV on average (0.8% of the first layer's HSE06 gap). In 73 cases drawn at random, a wider search from another seed found a passivated form over 0.1 eV lower in r²SCAN for 21, by up to 3.44 eV (74% of its binding energy). In 69 cases, VASP's r²SCAN binding energy on the same structures differed by 0.03 eV on average (0.5%).", "notes": ["In HSE06's charge 0 the passivant isn't bonded to N232, as it is in the rest. A level between the two sorts moves the passivant, which may have a barrier.", "The lone interstitial: In HSE06's charge +1 it brings the new bonds Si57–H232 and Si65–H232. In HSE06's charge −1 it brings the new bond Si65–H232.", "At a level outside the gap of Si₀.₇₅Ge₀.₂₅, one of the two charges would in time give its carrier to those bands. It stays at the defect here, since this thin cell's gap is wider or its own atoms hold it.", "With the passivant: In HSE06 these atoms have left their sites in the clean stack, by up to 2.4 Å: in charge 0 and −2, N232. The energies and levels of such a charge include that rearrangement.", "With the passivant: In charge −2 it lies 1.7 Å into the Si₀.₇₅Ge₀.₂₅ from interface 1, strained Si₀.₇₅Ge₀.₂₅(110) under SiO₂."], "conventions": "Edges, levels and orbitals count from each functional's own valence edge of Si₀.₇₅Ge₀.₂₅, where that layer comes nearest to the bare defect, though a lone interstitial inside that layer counts from the edge at its own place. A built-in field makes that edge vary with depth, which moves any energy that changes the charge. A binding energy is what it takes to remove the passivant, and a reaction energy is negative where passivation gives energy off. An energy at an edge or at mid-gap has the Fermi level there in Si₀.₇₅Ge₀.₂₅, and each defect in its lowest held charge. Atoms keep their numbers in the clean stack, added ones follow those, and z runs across the layers. Each near atom is at its periodic image nearest the defect, so a bond may cross the cell's edge. An IAO charge is an atom's charge in our DFT code's intrinsic atomic orbitals.", "band_edges_eV": {"HSE06": {"Si₀.₇₅Ge₀.₂₅": {"valence": 0.0, "conduction": 0.9}, "amorphous SiO₂": {"valence": -3.82, "conduction": 3.66}}, "HISS": {"Si₀.₇₅Ge₀.₂₅": {"valence": 0.0, "conduction": 1.16}, "amorphous SiO₂": {"valence": -4.32, "conduction": 4.22}}, "TASK": {"Si₀.₇₅Ge₀.₂₅": {"valence": 0.0, "conduction": 0.82}, "amorphous SiO₂": {"valence": -3.56, "conduction": 4.94}}, "r²SCAN": {"Si₀.₇₅Ge₀.₂₅": {"valence": 0.0, "conduction": 0.55}, "amorphous SiO₂": {"valence": -3.21, "conduction": 3.15}}, "G₀W₀ from HSE06, in the bulk crystal, on HSE06's scale, with no like correction to the defect's levels": {"known_error": "G₀W₀'s edges aren't shown to be better than the hybrids'. It has no vertex terms or vibrations, its gap of Si is 1.41 eV, or 26% over the 1.12 measured at room temperature, and a start from r²SCAN made seven crystals' gaps 6 to 15% narrower.", "Si₀.₇₅Ge₀.₂₅": {"valence": -0.55, "conduction": 0.61}}}, "binding_energy_eV": {"against a free H atom": {"with both in charge +1": {"HSE06": 2.51, "HISS": 2.64, "r²SCAN": 2.52}, "with both in charge 0": {"HSE06": 2.71, "HISS": 2.74, "r²SCAN": 2.72}, "with both in charge −1": {"HSE06": 1.93, "HISS": 2.0, "r²SCAN": 2.04}, "at the valence edge": {"HSE06": 2.71, "HISS": 2.7, "r²SCAN": 2.72}, "at mid-gap": {"HSE06": 2.71, "HISS": 2.74, "r²SCAN": 2.72}, "at the conduction edge": {"HSE06": 2.45, "HISS": 2.5, "r²SCAN": 2.6}}, "against interstitial H, as found at one place 9.5 Å into the Si₀.₇₅Ge₀.₂₅": {"at the valence edge, where HSE06 gives that the charge +1": {"HSE06": 1.54, "r²SCAN": 1.65}, "at mid-gap, where HSE06 gives that the charge +1": {"HSE06": 1.99, "r²SCAN": 1.93}, "at the conduction edge, where HSE06 gives that the charge −1": {"HSE06": 1.35, "r²SCAN": 1.55}}}, "reaction_energy_at_mid-gap_eV": {"exchanging atoms with H₂ molecules": {"HSE06": -0.44, "HISS": -0.48, "r²SCAN": -0.38}}, "effect on the gap of Si₀.₇₅Ge₀.₂₅": {"bare, it has a deep level in the gap; with the passivant, it is neutral across the gap": ["HSE06", "HISS", "TASK", "r²SCAN"]}, "lowest_held_charges_as_the_Fermi_level_rises_through_that_gap": {"bare": {"HSE06": ["0", "−1"], "HISS": ["+1", "0", "−1"], "TASK": ["0", "−1"], "r²SCAN": ["0", "−1"]}, "passivated": {"HSE06": ["0"], "HISS": ["0"], "TASK": ["0"], "r²SCAN": ["0"]}}, "charge_transition_levels_eV": {"bare": {"+1/0": {"HSE06": -0.03, "HISS": 0.04, "TASK": -0.29, "r²SCAN": -0.23}, "0/−1": {"HSE06": 0.64, "HISS": 0.92, "TASK": 0.54, "r²SCAN": 0.44}}, "passivated": {"+1/0": {"HSE06": -0.22, "HISS": -0.06, "TASK": -0.62, "r²SCAN": -0.43}, "0/−1, which are never the lowest together in HSE06": {"HSE06": 1.42, "HISS": 1.66, "TASK": 1.31, "r²SCAN": 1.12}, "0/−2": {"HSE06": 1.2, "HISS": 1.52, "TASK": 1.13, "r²SCAN": 0.95}, "−1/−2, which are never the lowest together in HSE06": {"HSE06": 0.98, "HISS": 1.38, "TASK": 0.95, "r²SCAN": 0.79}}}, "agreement_of_the_functionals": {"spread_of_the_binding_energy_at_mid-gap": "0.03 eV, or 1% of HSE06's binding energy", "all_give_the_reaction_with_the_elements_one_sign": true}, "bare_at_mid-gap_in_HSE06": [{"charge": "0", "net_spin_moment_mu_B": 1, "atoms": [{"atom": "N232", "bonds_angstrom": {"Si114": 1.783, "Si97": 1.792, "Ge87": 1.959}, "bond_angles_degrees": [116.8, 118.5, 119.0], "iao_charge": -0.95}, {"atom": "Ge105", "bonds_angstrom": {"Si104": 2.38, "Si95": 2.391, "Si113": 2.393}, "bond_angles_degrees": [108.7, 111.0, 113.4], "iao_charge": -0.08, "iao_charge_in_the_clean_stack": -0.08}], "new_bonds_angstrom": {"Ge87–N232": 1.96, "Si97–N232": 1.79, "Si114–N232": 1.78}, "largest_move_of_a_host_atom_angstrom": {"within 5 Å": 0.55, "beyond": 0.27}, "hirshfeld_spins": {"Ge105": 0.47}, "hyperfine_couplings_MHz": [{"atom": "Ge105", "isotope": "Ge-73", "isotropic": -139.5, "principal_values": [-190.3, -114.2, -114.1]}, {"atom": "Si118", "isotope": "Si-29", "isotropic": -50.2, "principal_values": [-58.0, -46.8, -45.7]}, {"atom": "N232", "isotope": "N-14", "isotropic": 24.9, "principal_values": [21.5, 21.8, 31.3]}, {"atom": "Si113", "isotope": "Si-29", "isotropic": 4.0, "principal_values": [-2.3, 6.6, 7.8]}], "localised_orbitals": [{"eV": 0.98, "spin": "down", "filling": 0.0, "share_on_the_near_atoms": 0.52, "largest_shares": {"Ge105": 0.33, "N232": 0.06, "Si95": 0.05}}], "included_correction_for_periodic_images_eV": 0.0}], "passivated_in_HSE06": [{"charge": "+1", "net_spin_moment_mu_B": 1, "atoms": [{"atom": "N232", "bonds_angstrom": {"H233": 1.043, "Si114": 1.892, "Si97": 1.901, "Ge87": 2.12}, "bond_angles_degrees": [98.6, 101.4, 102.3, 114.9, 117.1, 117.7], "iao_charge": -0.8}, {"atom": "H233", "bonds_angstrom": {"N232": 1.043}, "iao_charge": 0.26}, {"atom": "Ge105", "bonds_angstrom": {"Si104": 2.366, "Si113": 2.374, "Si95": 2.376}, "bond_angles_degrees": [112.9, 114.6, 117.6], "iao_charge": -0.15, "iao_charge_in_the_clean_stack": -0.08}], "new_bonds_angstrom": {"Ge87–N232": 2.12, "Si97–N232": 1.9, "Si114–N232": 1.89, "N232–H233": 1.04}, "largest_move_of_a_host_atom_angstrom": {"within 5 Å": 0.52, "beyond": 0.25}, "hirshfeld_spins": {"Ge105": 0.44}, "hyperfine_couplings_MHz": [{"atom": "Ge105", "isotope": "Ge-73", "isotropic": -36.6, "principal_values": [-88.9, -10.5, -10.5]}, {"atom": "Si94", "isotope": "Si-29", "isotropic": -40.1, "principal_values": [-49.4, -36.3, -34.4]}, {"atom": "H233", "isotope": "H-1", "isotropic": -19.3, "principal_values": [-37.9, -37.6, 17.4]}, {"atom": "N232", "isotope": "N-14", "isotropic": 28.8, "principal_values": [25.8, 26.0, 34.7]}], "localised_orbitals": [{"eV": 0.31, "spin": "down", "filling": 0.0, "share_on_the_near_atoms": 0.69, "largest_shares": {"Ge105": 0.28, "H233": 0.13, "Si95": 0.04}}], "included_correction_for_periodic_images_eV": 0.04}, {"charge": "0", "net_spin_moment_mu_B": 0, "atoms": [{"atom": "N232", "bonds_angstrom": {"Si119": 1.752, "Si97": 1.791, "Si99": 1.799}, "bond_angles_degrees": [110.8, 123.5, 124.2], "iao_charge": -1.02}, {"atom": "H233", "bonds_angstrom": {"Si114": 1.489}, "iao_charge": -0.16}, {"atom": "Si97", "bonds_angstrom": {"N232": 1.791, "Si85": 2.426, "Ge87": 2.489, "Ge105": 2.603}, "bond_angles_degrees": [93.9, 96.1, 108.4, 110.7, 121.6, 126.1], "iao_charge": 0.47, "iao_charge_in_the_clean_stack": -0.06}, {"atom": "Si99", "bonds_angstrom": {"N232": 1.799, "Si110": 2.365, "Si86": 2.398, "Si100": 2.443}, "bond_angles_degrees": [100.7, 105.3, 107.5, 109.3, 116.3, 117.5], "iao_charge": 0.42, "iao_charge_in_the_clean_stack": -0.02}, {"atom": "Si119", "bonds_angstrom": {"O186": 1.651, "N232": 1.752, "Si112": 2.388, "Si117": 2.425}, "bond_angles_degrees": [96.8, 100.1, 106.3, 110.7, 117.2, 123.2], "iao_charge": 0.85, "iao_charge_in_the_clean_stack": 0.49}], "new_bonds_angstrom": {"Ge87–Si97": 2.49, "Si97–Ge105": 2.6, "Si97–N232": 1.79, "Si99–N232": 1.8, "Si114–H233": 1.49, "Si119–N232": 1.75}, "broken_bonds_angstrom": {"Si97–Si99": 3.16, "Si97–Si119": 2.92}, "largest_move_of_a_host_atom_angstrom": {"within 5 Å": 1.33, "beyond": 0.29}, "included_correction_for_periodic_images_eV": 0.0, "near_atoms_angstrom": {"N232": [-0.87, -0.97, -0.14], "H233": [0.87, 0.97, 0.14], "Si97": [-0.84, 0.43, -1.25], "Si114": [1.57, 1.06, 1.45], "Si119": [-2.16, -0.81, 1.03], "Si99": [0.04, -2.49, -0.44], "O226": [0.51, 1.06, 2.68], "Ge87": [1.2, 1.04, -2.54], "O186": [-1.55, -0.58, 2.55], "Ge105": [-1.39, 2.9, -0.62], "Si120": [2.95, -0.82, 1.4], "Si110": [1.54, -2.69, 1.38], "Si85": [-2.58, -0.38, -2.73], "H121": [0.69, -2.69, 2.61], "Si86": [1.27, -2.61, -2.5], "Si117": [-3.81, 0.97, 0.96], "Si116": [2.7, 3.07, 1.5], "Si112": [-3.71, -2.62, 1.2], "Si100": [-1.24, -4.57, -0.56]}}, {"charge": "−1", "net_spin_moment_mu_B": 1, "atoms": [{"atom": "N232", "bonds_angstrom": {"H233": 1.047, "Si114": 1.742, "Si97": 1.769}, "bond_angles_degrees": [104.6, 105.4, 134.2], "iao_charge": -0.97}, {"atom": "H233", "bonds_angstrom": {"N232": 1.047}, "iao_charge": 0.25}, {"atom": "Ge87", "bonds_angstrom": {"Si96": 2.372, "Si88": 2.385, "Ge78": 2.423}, "bond_angles_degrees": [110.1, 111.2, 112.5], "iao_charge": -0.05, "iao_charge_in_the_clean_stack": -0.07}], "new_bonds_angstrom": {"Si97–N232": 1.77, "Si114–N232": 1.74, "N232–H233": 1.05}, "largest_move_of_a_host_atom_angstrom": {"within 5 Å": 0.36, "beyond": 0.77}, "hirshfeld_spins": {"Ge87": 0.4, "N232": 0.08}, "hyperfine_couplings_MHz": [{"atom": "Ge87", "isotope": "Ge-73", "isotropic": -197.9, "principal_values": [-240.2, -176.9, -176.6]}, {"atom": "Si66", "isotope": "Si-29", "isotropic": -40.8, "principal_values": [-48.7, -37.8, -35.9]}, {"atom": "N232", "isotope": "N-14", "isotropic": 21.5, "principal_values": [17.4, 17.7, 29.3]}, {"atom": "Ge78", "isotope": "Ge-73", "isotropic": -7.3, "principal_values": [-10.5, -6.0, -5.4]}], "localised_orbitals": [{"eV": 0.15, "spin": "down", "filling": 1.0, "share_on_the_near_atoms": 0.66, "largest_shares": {"Ge105": 0.25, "H233": 0.12, "Si95": 0.06, "Si104": 0.05}}, {"eV": 0.57, "spin": "up", "filling": 1.0, "share_on_the_near_atoms": 0.57, "largest_shares": {"Ge87": 0.26, "Ge105": 0.07, "N232": 0.07, "Ge78": 0.04}}], "included_correction_for_periodic_images_eV": 0.02}, {"charge": "−2", "net_spin_moment_mu_B": 0, "atoms": [{"atom": "N232", "bonds_angstrom": {"H233": 1.025, "Si114": 1.691, "Si116": 1.702}, "bond_angles_degrees": [111.4, 111.9, 136.6], "iao_charge": -1.02}, {"atom": "H233", "bonds_angstrom": {"N232": 1.025}, "iao_charge": 0.28}, {"atom": "Si114", "bonds_angstrom": {"O226": 1.649, "N232": 1.691, "Si120": 2.314, "Si97": 2.453}, "bond_angles_degrees": [99.9, 106.0, 111.4, 112.4, 112.6, 113.5], "iao_charge": 0.89, "iao_charge_in_the_clean_stack": 0.52}, {"atom": "Si116", "bonds_angstrom": {"O176": 1.67, "N232": 1.702, "Si115": 2.362, "Si108": 2.42}, "bond_angles_degrees": [100.0, 100.2, 109.9, 111.3, 115.8, 117.1], "iao_charge": 0.93, "iao_charge_in_the_clean_stack": 0.51}], "new_bonds_angstrom": {"Si97–Si114": 2.45, "Si114–N232": 1.69, "Si116–N232": 1.7, "N232–H233": 1.02}, "broken_bonds_angstrom": {"Si114–Si116": 3.15}, "largest_move_of_a_host_atom_angstrom": {"within 5 Å": 0.78, "beyond": 0.73}, "localised_orbitals": [{"eV": 0.73, "spin": "both", "filling": 1.0, "share_on_the_near_atoms": 0.49, "largest_shares": {"Ge87": 0.15, "Ge105": 0.12, "Si88": 0.06, "Si113": 0.04}}], "included_correction_for_periodic_images_eV": 0.03}], "hydrogen's_vibrations_in_r²SCAN": {"charge": "0", "stretches_with_only_that_bond's_atoms_moving_per_cm": [{"bond": "Si114–H233", "length_angstrom": 1.489, "with_H": {"harmonic": 2137, "anharmonic_fundamental": 2050}, "with_D": {"harmonic": 1537, "anharmonic_fundamental": 1492}}], "harmonic_modes_of_its_H_with_all_other_atoms_held_per_cm": [615, 749, 2107], "their_zero_point_energy_eV": {"H": 0.215, "D": 0.152}}, "higher_forms_with_the_passivant": {"charge +1": {"r²SCAN": [{"eV_higher": 0.51, "net_spin_moment_mu_B": 1, "new_bonds_angstrom": {"Si97–N232": 1.92, "Ge105–N232": 2.28, "Si114–N232": 1.86, "N232–H233": 1.05}}, {"eV_higher": 0.56, "net_spin_moment_mu_B": 1, "new_bonds_angstrom": {"Ge87–N232": 2.0, "Si97–N232": 1.8, "Si114–N232": 1.72, "Si114–H233": 1.62, "Si116–H233": 1.62}, "broken_bonds_angstrom": {"Si114–Si116": 3.1}}, {"eV_higher": 0.87, "net_spin_moment_mu_B": 1, "new_bonds_angstrom": {"Ge87–N232": 1.98, "Si97–N232": 1.8, "Si108–H233": 1.64, "Si114–N232": 1.77, "Si116–H233": 1.64}, "broken_bonds_angstrom": {"Si108–Si116": 3.2}}, {"eV_higher": 1.09, "net_spin_moment_mu_B": 1, "new_bonds_angstrom": {"Ge87–N232": 1.98, "Si97–N232": 1.8, "Si104–H233": 1.61, "Si114–N232": 1.78, "Si115–H233": 1.59}, "broken_bonds_angstrom": {"Si104–Si115": 3.21}}, {"eV_higher": 1.36, "net_spin_moment_mu_B": 1, "new_bonds_angstrom": {"Ge87–N232": 2.03, "Si97–N232": 1.8, "Si114–N232": 1.74, "O226–H233": 0.98}}]}, "charge 0": {"HSE06": [{"eV_higher": 0.04, "net_spin_moment_mu_B": 0, "new_bonds_angstrom": {"Ge87–N232": 1.95, "Si97–N232": 1.79, "Ge105–H233": 1.52, "Si114–N232": 1.78}}], "r²SCAN": [{"eV_higher": 0.26, "net_spin_moment_mu_B": 0, "new_bonds_angstrom": {"Ge87–N232": 2.09, "Si97–N232": 1.88, "Si114–N232": 1.87, "N232–H233": 1.1}}, {"eV_higher": 0.75, "net_spin_moment_mu_B": 0, "new_bonds_angstrom": {"Ge87–H233": 1.51, "Si97–N232": 1.82, "Ge105–N232": 2.01, "Si114–N232": 1.77}}, {"eV_higher": 0.93, "net_spin_moment_mu_B": 0, "new_bonds_angstrom": {"Si97–N232": 1.91, "Ge105–N232": 2.21, "Si114–N232": 1.85, "N232–H233": 1.08}}, {"eV_higher": 1.08, "net_spin_moment_mu_B": 0, "new_bonds_angstrom": {"Ge87–N232": 1.98, "Si97–N232": 1.79, "Si114–N232": 1.71, "Si114–H233": 1.63, "Si116–H233": 1.62}, "broken_bonds_angstrom": {"Si114–Si116": 3.09}}, {"eV_higher": 1.12, "net_spin_moment_mu_B": 0, "new_bonds_angstrom": {"Ge87–N232": 1.93, "Si97–N232": 1.78, "Ge105–N232": 1.98, "Si114–H233": 1.47}}, {"eV_higher": 1.89, "net_spin_moment_mu_B": 0, "new_bonds_angstrom": {"Ge87–N232": 1.97, "Si97–N232": 1.79, "Si114–N232": 1.74, "O226–H233": 1.0}}]}, "charge −1": {"HSE06": [{"eV_higher": 0.2, "net_spin_moment_mu_B": 1, "new_bonds_angstrom": {"Si97–Si114": 2.48, "Si114–N232": 1.69, "Si116–N232": 1.71, "N232–H233": 1.02}, "broken_bonds_angstrom": {"Si114–Si116": 3.15}}], "r²SCAN": [{"eV_higher": 0.16, "net_spin_moment_mu_B": 1, "new_bonds_angstrom": {"Si97–N232": 1.76, "Si114–N232": 1.73, "N232–H233": 1.04}}, {"eV_higher": 0.22, "net_spin_moment_mu_B": 1, "new_bonds_angstrom": {"Si97–Si114": 2.48, "Si114–N232": 1.69, "Si116–N232": 1.71, "N232–H233": 1.02}, "broken_bonds_angstrom": {"Si114–Si116": 3.15}}, {"eV_higher": 0.67, "net_spin_moment_mu_B": 1, "new_bonds_angstrom": {"Ge105–N232": 1.9, "Si114–N232": 1.73, "N232–H233": 1.03}}, {"eV_higher": 0.95, "net_spin_moment_mu_B": 1, "new_bonds_angstrom": {"Ge87–N232": 1.96, "Si97–N232": 1.79, "Si114–N232": 1.79, "Si116–H233": 1.73}}, {"eV_higher": 1.21, "net_spin_moment_mu_B": 1, "new_bonds_angstrom": {"Ge87–N232": 1.95, "Si97–N232": 1.78, "Si114–N232": 1.76, "Si116–H233": 1.57}, "broken_bonds_angstrom": {"Si108–Si116": 3.36}}]}, "charge −2": {"HSE06": [{"eV_higher": 0.14, "net_spin_moment_mu_B": 0, "new_bonds_angstrom": {"Si97–N232": 1.75, "Si114–N232": 1.71, "N232–H233": 1.04}}], "r²SCAN": [{"eV_higher": 0.06, "net_spin_moment_mu_B": 0, "new_bonds_angstrom": {"Si97–N232": 1.75, "Si114–N232": 1.71, "N232–H233": 1.05}}, {"eV_higher": 0.16, "net_spin_moment_mu_B": 0, "new_bonds_angstrom": {"Si97–N232": 1.75, "Si114–N232": 1.71, "N232–H233": 1.04}}, {"eV_higher": 0.52, "net_spin_moment_mu_B": 0, "new_bonds_angstrom": {"Si97–N232": 1.68, "Ge105–H233": 1.54, "Si114–N232": 1.67}}, {"eV_higher": 0.83, "net_spin_moment_mu_B": 0, "new_bonds_angstrom": {"Ge105–N232": 1.88, "Si114–N232": 1.71, "N232–H233": 1.04}}, {"eV_higher": 0.95, "net_spin_moment_mu_B": 0, "new_bonds_angstrom": {"Ge87–N232": 1.94, "Si97–N232": 1.78, "Si114–N232": 1.78, "Si116–H233": 1.71}}]}}, "run_times": ["r²SCAN relaxation in our DFT code, 32 runs (231 to 232 atoms): 51 to 749 s each on 16 vCPUs (AMD EPYC, AMD EPYC 9755, Intel Xeon, Intel Xeon 6975P-C, Intel Xeon Platinum 8259CL).", "search of the defect's forms with the learned potential PET-MAD, 6 runs (231 to 232 atoms): 177 to 356 s each on 16 vCPUs (AMD EPYC, Intel Xeon).", "r²SCAN single point with a search for lower states in our DFT code, 6 runs (231 to 232 atoms): 135 to 231 s each on 16 vCPUs (AMD EPYC, Intel Xeon 6975P-C).", "r²SCAN rough single points on the proposed forms in our DFT code, 19 runs (231 to 232 atoms): 35 to 217 s each on 16 vCPUs (AMD EPYC, AMD EPYC 9755, Intel Xeon, Intel Xeon 6975P-C, Intel Xeon Platinum 8259CL).", "r²SCAN relaxation in our DFT code, 81 runs (231 to 232 atoms): 11 to 33 s each on one H100.", "relaxations with a learned potential, and not DFT, 21 runs (231 to 232 atoms): 6 to 16 s each on one shared H100.", "r²SCAN single point with a search for lower states in our DFT code, 9 runs (231 to 232 atoms): 11 to 18 s each on one H100.", "HSE06 relaxation in our DFT code, 6 runs (231 to 232 atoms): 279 to 903 s each on 16 vCPUs (AMD EPYC, Intel Xeon).", "HSE06 single point with a search for lower states in our DFT code (231 atoms): 31 s on one H200.", "HSE06 relaxation in our DFT code, 12 runs (231 to 232 atoms): 16 to 39 s each on one H100.", "HSE06 single point with a search for lower states in our DFT code, 7 runs (231 to 232 atoms): 33 to 47 s each on one H100.", "HISS single point with a search for lower states in our DFT code, 7 runs (231 to 232 atoms): 52 to 88 s each on one H100.", "HISS single point with a search for lower states in our DFT code (231 atoms): 48 s on one H200.", "TASK single point with a search for lower states in our DFT code, 7 runs (231 to 232 atoms): 11 to 19 s each on one H100.", "TASK single point with a search for lower states in our DFT code (231 atoms): 124 s on 16 vCPUs (AMD EPYC).", "r²SCAN displacements of hydrogen in our DFT code (232 atoms): 882 s on 16 vCPUs (Intel Xeon Platinum 8488C).", "HSE06 single point with a search for lower states in our DFT code, 3 runs (232 atoms): 608 to 1,211 s each on 32 vCPUs (AMD EPYC, AMD EPYC 9755, Intel Xeon)."]}